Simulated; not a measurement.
{"formula": "NbRuP", "space_group": "Pnma", "property": "surface energy and work function", "of": {"face": "(1 0 0)", "termination": "Nb, with Ru at 0.77 Å beneath it as cut"}, "method": {"name": "r²SCAN on a slab", "program": "dft", "known_error": "In our r²SCAN tests, work functions were 0.2 eV too low on average and up to 0.7 (37 faces of 16 crystals), and five elements' mean surface energies within 21% of measurement; compounds' are untested."}, "notes": ["The surface stress is rough: in our test on one face of a metal, it went from 0.8 to 1.9 N/m with the mesh and the thickness.", "The cut breaks 22.5 Nb–Ru (2.87 to 2.93 Å), 15.0 Nb–Nb (3.10 to 3.36 Å), 15.0 Nb–P (2.66 Å), 7.5 Ru–P (2.42 Å) and 7.5 Ru–Ru (2.76 Å) bonds per nm², for the two new faces together.", "The slab is bare and stoichiometric. A learned potential (PET-OMat) chose its cut and starting positions, from which r²SCAN relaxed it. A reconstruction may have been missed, and no other thickness was tried."], "values": {"surface_energy_J_per_m2": 2.86, "work_function_eV": 3.43, "tensile_surface_stress_averaged_over_directions_N_per_m": -0.4, "outer_atoms_move_out_from_slab_middle_A": {"Nb": -0.35}}, "structure": {"cell": {"a": 6.344, "b": 3.718, "c": 7.166}, "sites": [["Nb", "4c", 0.0241, 0.25, 0.172], ["Ru", "4c", 0.1449, 0.25, 0.5625], ["P", "4c", 0.27, 0.25, 0.8758]], "relaxed_in": "r²SCAN", "starting_structure": "a calculated one from the Materials Project", "slab": {"atoms": 24, "thickness_A": 12.7, "surface_cell": {"a": 3.72, "b": 7.17, "gamma": 90.0}}}, "ground_state": {"method": "r²SCAN", "program": "dft", "energy_above_hull_meV_per_atom": 0, "magnetic_order": "none"}, "run_times": {"this_property": ["The learned potential PET-OMat, first guess at the structure, which DFT may not use (12 atoms): 10 s on 4 vCPUs (AMD EPYC).", "The learned potential PET-OMat, screening and relaxations of candidate slabs, 3 runs (at most 112 atoms): from 38 s (1 face) to 2.2 min (13 faces) on 16 vCPUs, summing to 3.5 min.", "r²SCAN relaxation in a fixed cell, 4 runs (cell with vacuum): from 28 s (24 atoms, 60 k-points, 7 steps) to 76 s (60 atoms, 24 k-points, 6 steps) on 16 vCPUs (AMD EPYC), summing to 2.9 min.", "r²SCAN single point, 7 runs: from 14 s (12 atoms, 1,350 k-points) to 85 s (60 atoms, 48 k-points, cell with vacuum) on 16 vCPUs (AMD EPYC), summing to 3.8 min.", "Together these used 2.7 vCPU-hours.", "These runs were for 4 cuts of its faces together."]}}